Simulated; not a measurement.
{"formula": "YPd2Si2", "space_group": "I4/mmm", "property": "surface energy and work function", "of": {"face": "(0 0 1)", "terminations": ["Y, with Si at 1.16 Å beneath it as cut", "Si, with 2 Pd at 1.32 Å beneath it as cut"]}, "method": {"name": "r²SCAN on a slab", "program": "dft", "known_error": "In our r²SCAN tests, work functions were 0.2 eV too low on average and up to 0.7 (37 faces of 16 crystals), and five elements' mean surface energies within 21% of measurement; compounds' are untested."}, "notes": ["The surface stress is rough: in our test on one face of a metal, it went from 0.8 to 1.9 N/m with the mesh and the thickness.", "The cut breaks 23.4 Y–Pd (3.23 Å), 23.4 Y–Si (3.15 Å) and 5.8 Si–Si (2.33 Å) bonds per nm², for the two new faces together.", "The slab's two sides differ, so its energy and stress are their means, and any pair of numbers is in the order of the terminations.", "The slab is bare and stoichiometric. A learned potential (PET-OMat) chose its cut and starting positions, from which r²SCAN relaxed it, with its middle held. A reconstruction may have been missed, and no other thickness was tried."], "values": {"mean_surface_energy_J_per_m2": 1.78, "work_function_eV": [2.89, 4.6], "mean_tensile_surface_stress_averaged_over_directions_N_per_m": 0.3, "outer_atoms_move_out_from_slab_middle_A": [{"Y": -0.3}, {"Si": -0.15}]}, "structure": {"cell": {"a": 4.137, "c": 9.916}, "sites": [["Y", "2a", 0, 0, 0], ["Pd", "4d", 0, 0.5, 0.25], ["Si", "4e", 0, 0, 0.3828]], "relaxed_in": "r²SCAN", "starting_structure": "a calculated one from the Materials Project", "slab": {"atoms": 15, "thickness_A": 14.9, "surface_cell": {"a": 4.14, "b": 4.14, "gamma": 90.0}}}, "ground_state": {"method": "r²SCAN", "program": "dft", "energy_above_hull_meV_per_atom": 0, "magnetic_order": "none"}, "notes_on_the_results": {"notes": ["Another cut of this face gives 1.62 J/m², as the mean of its two sides.", "Another cut of this face gives 1.85 J/m²."]}, "run_times": {"this_property": ["The learned potential PET-OMat, first guess at the structure, which DFT may not use (5 atoms): 10 s on 4 vCPUs (AMD EPYC).", "The learned potential PET-OMat, screening and relaxations of candidate slabs, 3 runs (at most 112 atoms): from 23 s (1 face) to 82 s (12 faces) on 16 vCPUs (Intel Xeon), summing to 2.1 min.", "r²SCAN relaxation in a fixed cell, 6 runs (cell with vacuum): from 14 s (15 atoms, 81 k-points, 4 steps) to 57 s (40 atoms, 36 k-points, 5 steps) on 16 vCPUs (AMD EPYC), summing to 3.9 min.", "r²SCAN single point, 8 runs: from 19 s (10 atoms, 1,372 k-points) to 68 s (40 atoms, 84 k-points, cell with vacuum) on 16 vCPUs (AMD EPYC), summing to 5.5 min.", "r²SCAN single point, 4 runs: from 15 s (5 atoms, 14×14×14 k-mesh) to 65 s (5 atoms, 2,548 k-points) on 4 vCPUs (AMD EPYC), summing to 2.9 min.", "Together these used 3.3 vCPU-hours.", "These runs were for 6 cuts of its faces together."]}}